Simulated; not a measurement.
{"series": "cyclo[C(CHCH3)CHCHCHCH]* → cyclo[C(CHCH3)CCHCHCH]* + H*, on the clean faces of conductors", "what_changes": "the face", "about": "These values are gathered from the members' own records, and the series may have further members that aren't given here. A pair of members is compared in the methods that have both. The methods disagree on it if two put it in opposite orders, each by more than any stated margin, and it's otherwise too close to tell if one is within that margin. Signs are counted likewise. A percentage is null where the mean size is within the margin. Agreement between methods doesn't show that they're right.", "quantities": [{"quantity": "the reaction's energy, in eV", "methods_and_checks": ["Plane-wave PAW DFT. rev-vdW-DF2 made the structures and vibrations, from starts that learned potentials proposed, and r²SCAN+rVV10, optB88-vdW and RPBE are single points on those structures. optB88-vdW is close kin to rev-vdW-DF2, so their agreement shows little, and RPBE has no dispersion, so it binds large fragments too weakly. A star marks what is adsorbed. Each fragment is alone in its cell on a clean face, where a film that grows is crowded and rough. Energies are electronic, with no zero-point energy unless they say so. Against 9 binding energies of H, O and small molecules on Ru, Rh and Ir, derived from measurements, the mean absolute error was 0.33 eV (29% of the mean size) in rev-vdW-DF2, 0.49 (43%) in r²SCAN+rVV10, 0.33 (29%) in optB88-vdW and 0.29 (25%) in RPBE. In rev-vdW-DF2, all of them were too strong. RPBE's error is mostly that of NH₃ and two alkanes, which it binds too weakly or not at all. In rev-vdW-DF2, 7 differences between them of over 0.2 eV (0.61 on average) were 25% off, and 100% had the right sign. So rev-vdW-DF2 missed our pass mark (0.2 eV and 25%, with differences under 50% off and 85% right in sign). Trends between faces are barely tested. No measured case had a halogen, a precursor or a large ligand, or was on Mo or a compound."], "members": [{"member": "NiSi(111)", "rev-vdW-DF2": -0.25, "r²SCAN+rVV10": -0.4, "optB88-vdW": -0.24, "RPBE": -0.21}, {"member": "NiSi₂(111)", "rev-vdW-DF2": 0.54, "r²SCAN+rVV10": 0.42, "optB88-vdW": 0.56, "RPBE": 0.62}], "agreement": {"margin": 0.05, "all methods but RPBE": {"on_each_member's_sign": {"agree": 2, "disagree": 0}, "on_each_pair's_order": {"agree": 1, "disagree": 0}}, "all methods": {"on_each_member's_sign": {"agree": 2, "disagree": 0}, "on_each_pair's_order": {"agree": 1, "disagree": 0}}, "r²SCAN+rVV10 against rev-vdW-DF2": {"on_each_member's_sign": {"agree": 2, "disagree": 0}, "on_each_pair's_order": {"agree": 1, "disagree": 0}, "mean_difference": -0.135, "mean_absolute_difference_as_percent_of_the_mean_size": 34.2, "mean_absolute_difference_in_changes_between_members_as_percent_of_their_mean_size": 3.8}, "optB88-vdW against rev-vdW-DF2": {"on_each_member's_sign": {"agree": 2, "disagree": 0}, "on_each_pair's_order": {"agree": 1, "disagree": 0}, "mean_difference": 0.015, "mean_absolute_difference_as_percent_of_the_mean_size": 3.8, "mean_absolute_difference_in_changes_between_members_as_percent_of_their_mean_size": 1.3}, "RPBE against rev-vdW-DF2": {"on_each_member's_sign": {"agree": 2, "disagree": 0}, "on_each_pair's_order": {"agree": 1, "disagree": 0}, "mean_difference": 0.06, "mean_absolute_difference_as_percent_of_the_mean_size": 15.2, "mean_absolute_difference_in_changes_between_members_as_percent_of_their_mean_size": 5.1}}}, {"quantity": "the barrier, as the rise from the reactants to the highest of them, the top and the products, in eV", "methods_and_checks": ["Plane-wave PAW DFT. rev-vdW-DF2 made the structures and vibrations, from starts that learned potentials proposed, and r²SCAN+rVV10, optB88-vdW and RPBE are single points on those structures. optB88-vdW is close kin to rev-vdW-DF2, so their agreement shows little, and RPBE has no dispersion, so it binds large fragments too weakly. A star marks what is adsorbed. Each fragment is alone in its cell on a clean face, where a film that grows is crowded and rough. Energies are electronic, with no zero-point energy unless they say so. Against 15 barriers of small molecules on Ru, Rh, Ir and NiAl, derived from measurements (three are those of functionals that match molecular beams, one of them RPBE), the mean absolute error was 0.41 eV (46% of the mean size) in rev-vdW-DF2, 0.50 (55%) in r²SCAN+rVV10, 0.35 (39%) in optB88-vdW and 0.16 (18%) in RPBE. On average rev-vdW-DF2 put the 7 from the gas 0.56 eV (77%) too low, the 5 splittings on the surface 0.29 eV (31%) too low and the 3 recombinations 0.28 eV (22%) too high. In rev-vdW-DF2, 29 differences between them of over 0.2 eV (0.87 on average) were 58% off, and 86% had the right sign. So rev-vdW-DF2 missed our pass mark (0.2 eV and 25%, with differences under 50% off and 85% right in sign). RPBE met it. Trends between faces are barely tested. No measured case had a halogen, a precursor or a large ligand, or was on Mo or a silicide."], "members": [{"member": "NiSi(111)", "note": "The top moves an atom of the slab by 1.16 Å, so it doesn't simply lie on the face as that was cut.", "rev-vdW-DF2": 1.6, "r²SCAN+rVV10": 1.52, "optB88-vdW": 1.83, "RPBE": 1.85}, {"member": "NiSi₂(111)", "rev-vdW-DF2": 1.65, "r²SCAN+rVV10": 1.61, "optB88-vdW": 1.73, "RPBE": 1.7}], "agreement": {"margin": 0.05, "all methods but RPBE": {"on_each_member's_sign": {"agree": 2, "disagree": 0}, "on_each_pair's_order": {"agree": 0, "disagree": 1}}, "all methods": {"on_each_member's_sign": {"agree": 2, "disagree": 0}, "on_each_pair's_order": {"agree": 0, "disagree": 1}}, "r²SCAN+rVV10 against rev-vdW-DF2": {"on_each_member's_sign": {"agree": 2, "disagree": 0}, "on_each_pair's_order": {"agree": 0, "disagree": 0, "too_close_to_tell": 1}, "mean_difference": -0.06, "mean_absolute_difference_as_percent_of_the_mean_size": 3.7, "mean_absolute_difference_in_changes_between_members_as_percent_of_their_mean_size": null}, "optB88-vdW against rev-vdW-DF2": {"on_each_member's_sign": {"agree": 2, "disagree": 0}, "on_each_pair's_order": {"agree": 0, "disagree": 0, "too_close_to_tell": 1}, "mean_difference": 0.155, "mean_absolute_difference_as_percent_of_the_mean_size": 9.5, "mean_absolute_difference_in_changes_between_members_as_percent_of_their_mean_size": null}, "RPBE against rev-vdW-DF2": {"on_each_member's_sign": {"agree": 2, "disagree": 0}, "on_each_pair's_order": {"agree": 0, "disagree": 0, "too_close_to_tell": 1}, "mean_difference": 0.15, "mean_absolute_difference_as_percent_of_the_mean_size": 9.2, "mean_absolute_difference_in_changes_between_members_as_percent_of_their_mean_size": null}}}]}